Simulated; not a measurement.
{"formula": "YSnSe", "space_group": "I4/mmm", "property": "Bader charges", "method": {"name": "r²SCAN+rVV10, with Bader's analysis of the density", "program": "our DFT code", "known_error": "In our tests on over 100 crystals, our DFT code's and VASP's mean charges of an element differed by 0.01 e in the median, and by about 0.3 e at most, in perchlorates, where our DFT code's match a calculation with all the electrons."}, "notes": ["A Bader charge is not an oxidation state: in a salt it's usually smaller, and in an alloy it also counts how the atoms share the space.", "Our own script averages the atoms' charges, and gives any maximum of the density on a bond between two like atoms of a non-metal or metalloid to those atoms.", "Electrons between the atoms, as in an electride, count as an atom's unless the density has a maximum there.", "The values leave out spin–orbit coupling."], "values": {"mean_charges_e": {"Y": 1.84, "Sn": -0.49, "Se": -1.36}, "mean_basin_volumes_Å3": {"Y": 15.9, "Sn": 28.7, "Se": 30.6}}, "structure": {"cell": {"a": 4.049, "c": 18.355}, "sites": [["Y", "4e", 0, 0, 0.1515], ["Sn", "4c", 0, 0.5, 0], ["Se", "4e", 0, 0, 0.3116]], "relaxed_in": "r²SCAN+rVV10", "starting_structure": "a calculated one from the Alexandria database"}, "ground_state": {"method": "r²SCAN+rVV10", "program": "our DFT code", "energy_above_hull_meV_per_atom": 40, "magnetic_order": "none"}, "run_times": {"this_property": ["Our DFT code, r²SCAN+rVV10 single point with Bader charges (6 atoms, 576 k-points): 27 s on 4 vCPUs (Intel Xeon)."]}}